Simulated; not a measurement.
{"material": "amorphous SiO₂/largely crystalline HfO₂ with an oxide layer of 75% Eu and 25% Rb", "family": "dipole layers between amorphous silica and largely crystalline hafnia", "design": {"dopant": "Rb", "codopant": "Eu", "share": 75}, "added_cations_1e14_per_cm2": {"Eu": 5.44, "Rb": 1.81}, "method": "Learned potentials made this structure. NEP89 quenched the two films, and PET-MAD relaxed them, and then, with every mass set to 25 u, melted the middle of the stack at 5000 K, held it at 3200 K for 4.5 ps, cooled it to 1400 K in 9 ps and then to 100 K, and relaxed it. r²SCAN in VASP at 420 eV (PAW, Γ point, dipole correction) then relaxed it for up to 12 steps, towards 0.12 eV/Å. Atoms tagged 0 stayed where the potentials put them, and those tagged 2 moved as one body. A threshold shift is the vacuum step of a blank, which is the same stack with a layer of HfO₂, less this stack's. The learned potential is poor for open 4f shells, so it melted Y in place of Eu, and only the DFT relaxation tells the two apart. There Eu is trivalent, with its 4f electrons held in the core, so their levels are left out of the gap. Our DFT code has no PAW file of Eu, Gd or Yb with 4f in the core, so VASP calculated these cells. The undoped ones are our DFT code's.", "check_against_measurements": "This method missed its check: for six elements, differences between mean shifts were 0.32 V off, where 0.25 was allowed and predicting no change gives 0.44. That supports a large change's direction, and not its size. The other quantities are unchecked. No measured shift was compared for Eu. No measured shift was compared for Rb.", "limits": "There is no silicon channel, gate metal or fixed charge, and the layer was put at the interface by hand. The potentials have no explicit long-range electrostatics. PET-MAD's energies favour large dipoles more than r²SCAN's do, so it probably exaggerates differences between layers. The slab's free faces can set its gap. The melt's height is fixed by an assumed volume for each oxide, which the added thickness mostly repeats.", "note": "This is one small glass. Its step scatters from glass to glass by 0.6 to 1.2 V, depending on the layer, so only the mean of many is a prediction. A state's shares are of its weight inside VASP's PAW spheres, and another division would give other shares.", "zero_of_the_shifts": "The blank only adds HfO₂ to HfO₂, which should shift nothing, yet its vacuum step lies 0.26 ± 0.05 V from that of the stack with no layer, for an unknown cause. So the zero of these shifts is unsure by about that much, and those from the blank were mostly more negative than the measured ones.", "threshold_shift_of_all_cells_V": {"mean": -0.809, "standard_error": 0.083, "cells": 127, "mean_from_the_stack_with_no_layer": -0.547}, "r2SCAN": {"vacuum_step_hafnia_less_silica_eV": -1.031, "slab_gap_eV": 3.819, "highest_filled_state_shares": {"O": 0.87, "Si": 0.0, "Hf": 0.01, "Eu": 0.1, "Rb": 0.01}, "lowest_empty_state_shares": {"O": 0.21, "Si": 0.0, "Hf": 0.79, "Eu": 0.0, "Rb": 0.0}, "threshold_shift_V": -0.644, "largest_force_left_eV_per_angstrom": 0.171, "dopants": {"Eu": {"effective_coordination_number": 5.53, "oxygen_bond_angstrom": 2.341, "share_of_its_oxygens_on_Si": 0.4, "share_of_its_oxygens_on_Hf": 0.68}, "Rb": {"effective_coordination_number": 7.42, "oxygen_bond_angstrom": 2.9, "share_of_its_oxygens_on_Si": 0.93, "share_of_its_oxygens_on_Hf": 0.14}}, "Si_O_Si_bridges": 41, "oxygens_on_one_Si": 14, "O_O_bonds": 0}, "structure_from_the_learned_potentials": {"cell_angstrom": [10.5, 10.5, 30.0], "elements": "O O O Si O O O Si Si Si O O O O Si O O O O O O O O O O Si Si O O O Si Si O Si O O Si O O O Si Si Si O Si O O Si O O O O O O O O Si O Si O O Si Si O Si O Si Si O Si O O O Hf O O Hf O O Hf O O O Hf O O Hf Hf Hf O O Hf Hf O O O Hf Hf O O O O O O O Hf O Hf Hf Hf O O O O O O O Hf O O Hf O O Hf O Hf O O O Hf Hf O Hf O O O O O O O O Hf Hf O O Eu Eu O O Eu O Eu O Eu Eu O O O Rb O Rb O", "tags": "100111011010110110000010100110101110001000001010011100100010110000110111221221111112122221112211212222122111121212221111221121111111212112222121111111111111111111", "positions_angstrom": [[8.906, 9.394, 12.265], [8.244, 7.063, 5.414], [1.873, 1.411, 7.233], [7.398, 6.128, 17.098], [3.304, 5.538, 12.65], [2.426, 6.299, 10.395], [1.326, 9.439, 7.502], [6.741, 5.999, 10.96], [9.753, 2.87, 9.817], [7.905, 9.722, 8.709], [7.152, 2.087, 12.561], [9.821, 8.393, 6.692], [7.216, 7.381, 11.67], [0.125, 1.294, 13.303], [4.308, 3.884, 6.622], [3.803, 0.236, 11.693], [5.824, 3.029, 10.276], [9.495, 9.501, 9.039], [7.973, 9.884, 5.498], [5.726, 4.216, 5.899], [7.394, 2.097, 5.766], [3.8, 10.243, 7.727], [2.215, 8.592, 19.343], [7.485, 3.846, 7.815], [7.37, 5.936, 9.467], [7.238, 3.66, 6.203], [0.405, 1.994, 6.982], [0.28, 2.77, 11.066], [7.329, 4.638, 11.671], [1.698, 5.361, 7.969], [4.693, 6.117, 17.627], [2.68, 9.256, 8.35], [5.138, 5.92, 10.795], [3.041, 9.372, 11.486], [8.308, 2.373, 10.327], [7.784, 0.582, 7.828], [1.443, 4.853, 6.438], [3.001, 4.612, 5.928], [7.57, 5.834, 18.692], [8.394, 4.509, 5.424], [8.338, 4.94, 8.673], [3.43, 1.327, 7.623], [1.965, 6.646, 8.908], [0.536, 7.417, 8.965], [7.432, 9.036, 11.719], [4.382, 4.26, 8.226], [9.564, 4.45, 9.594], [0.031, 8.687, 8.095], [7.431, 8.528, 7.671], [2.435, 9.488, 9.928], [6.534, 9.846, 12.797], [4.996, 7.518, 18.479], [0.649, 3.451, 6.346], [0.347, 5.81, 5.635], [7.189, 9.603, 10.148], [4.195, 2.248, 6.535], [9.213, 5.822, 5.95], [9.158, 5.789, 7.577], [7.114, 3.043, 11.278], [9.852, 1.128, 6.102], [3.977, 8.035, 11.62], [3.342, 3.897, 12.398], [8.248, 0.815, 6.275], [3.086, 7.684, 8.289], [8.273, 8.459, 6.255], [10.147, 2.132, 8.378], [3.726, 6.466, 11.387], [4.376, 3.314, 9.604], [3.798, 1.894, 9.095], [0.434, 2.786, 12.732], [1.796, 9.153, 12.491], [8.168, 0.65, 18.09], [9.206, 1.086, 22.31], [5.283, 9.923, 23.011], [10.398, 9.408, 17.874], [4.009, 2.78, 24.209], [5.482, 6.244, 22.698], [0.832, 4.192, 16.893], [9.612, 8.024, 21.814], [3.924, 4.52, 20.155], [6.302, 1.213, 15.493], [8.069, 4.772, 16.427], [10.136, 10.121, 20.319], [2.902, 7.806, 23.955], [9.999, 6.032, 20.485], [1.114, 4.456, 22.516], [5.376, 2.71, 22.668], [7.836, 1.044, 23.847], [0.445, 6.453, 22.498], [10.47, 1.928, 18.31], [1.384, 0.811, 16.479], [4.369, 0.921, 19.843], [2.662, 4.459, 23.818], [3.463, 9.761, 24.404], [8.952, 3.96, 22.03], [7.421, 6.67, 21.715], [0.044, 2.655, 22.775], [9.38, 1.649, 19.928], [6.081, 8.192, 23.5], [6.931, 6.031, 24.196], [3.868, 4.364, 22.173], [6.396, 4.429, 22.291], [4.884, 2.704, 20.533], [8.796, 9.565, 23.809], [1.208, 8.401, 23.046], [1.545, 5.657, 18.328], [2.279, 3.861, 19.122], [1.882, 2.507, 17.686], [8.18, 5.155, 20.46], [8.057, 7.665, 23.37], [2.66, 0.936, 18.88], [9.205, 2.714, 24.328], [5.601, 1.07, 18.298], [1.531, 2.789, 24.381], [1.632, 6.215, 24.259], [1.186, 0.798, 22.84], [7.956, 8.562, 19.484], [9.788, 8.178, 19.545], [3.343, 3.789, 10.745], [5.013, 6.176, 20.704], [10.293, 9.894, 22.247], [3.936, 7.834, 22.297], [8.973, 2.28, 15.915], [9.819, 4.294, 15.483], [6.22, 0.101, 24.586], [9.778, 0.642, 16.863], [4.581, 3.173, 13.026], [8.084, 3.184, 19.51], [9.596, 9.966, 15.208], [3.868, 7.814, 20.168], [4.507, 0.949, 16.277], [4.978, 9.597, 20.49], [7.968, 4.357, 23.694], [1.63, 8.693, 15.889], [6.499, 0.982, 22.282], [2.508, 6.152, 20.12], [4.079, 9.722, 17.209], [6.73, 2.796, 24.177], [9.361, 6.09, 23.706], [3.886, 0.984, 22.333], [4.087, 6.072, 24.217], [2.102, 9.587, 17.612], [2.761, 1.18, 23.979], [0.328, 2.478, 20.812], [5.851, 6.101, 16.505], [7.231, 2.584, 17.402], [1.576, 10.274, 14.332], [9.961, 3.79, 13.52], [10.073, 6.126, 14.967], [6.558, 9.262, 18.14], [3.596, 2.617, 16.731], [10.038, 7.908, 16.082], [3.104, 6.2, 17.262], [5.108, 1.092, 13.083], [8.358, 0.559, 13.732], [1.958, 3.253, 12.97], [7.87, 7.66, 16.787], [3.603, 0.493, 14.59], [10.369, 6.575, 12.205], [4.945, 4.741, 18.452], [0.282, 0.124, 10.881], [0.022, 6.868, 18.036]]}, "structure_after_r2SCAN": {"cell_angstrom": [10.5, 10.5, 30.0], "elements": "O O O Si O O O Si Si Si O O O O Si O O O O O O O O O O Si Si O O O Si Si O Si O O Si O O O Si Si Si O Si O O Si O O O O O O O O Si O Si O O Si Si O Si O Si Si O Si O O O Hf O O Hf O O Hf O O O Hf O O Hf Hf Hf O O Hf Hf O O O Hf Hf O O O O O O O Hf O Hf Hf Hf O O O O O O O Hf O O Hf O O Hf O Hf O O O Hf Hf O Hf O O O O O O O O Hf Hf O O Eu Eu O O Eu O Eu O Eu Eu O O O Rb O Rb O", "tags": "100111011010110110000010100110101110001000001010011100100010110000110111221221111112122221112211212222122111121212221111221121111111212112222121111111111111111111", "positions_angstrom": [[8.872, 9.448, 12.283], [8.244, 7.063, 5.414], [1.873, 1.411, 7.233], [7.343, 5.99, 17.103], [3.332, 5.578, 12.644], [2.44, 6.305, 10.39], [1.326, 9.439, 7.502], [6.747, 6.031, 10.938], [9.739, 2.86, 9.814], [7.905, 9.722, 8.709], [7.091, 2.113, 12.561], [9.821, 8.393, 6.692], [7.225, 7.409, 11.644], [0.204, 1.255, 13.296], [4.308, 3.884, 6.622], [3.386, 0.202, 12.004], [5.799, 3.034, 10.283], [9.495, 9.501, 9.039], [7.973, 9.884, 5.498], [5.726, 4.216, 5.899], [7.394, 2.097, 5.766], [3.8, 10.243, 7.727], [2.149, 8.493, 19.375], [7.485, 3.846, 7.815], [7.38, 5.959, 9.448], [7.238, 3.66, 6.203], [0.405, 1.994, 6.982], [0.264, 2.731, 11.061], [7.316, 4.659, 11.641], [1.698, 5.361, 7.969], [4.627, 5.944, 17.613], [2.68, 9.256, 8.35], [5.144, 5.955, 10.766], [2.884, 9.275, 11.521], [8.284, 2.386, 10.325], [7.784, 0.582, 7.828], [1.443, 4.853, 6.438], [3.001, 4.612, 5.928], [7.501, 5.655, 18.689], [8.394, 4.509, 5.424], [8.338, 4.94, 8.673], [3.43, 1.327, 7.623], [1.965, 6.646, 8.908], [0.536, 7.417, 8.965], [7.415, 9.067, 11.72], [4.382, 4.26, 8.226], [9.56, 4.444, 9.597], [0.031, 8.687, 8.095], [7.431, 8.528, 7.671], [2.446, 9.499, 9.928], [6.459, 9.847, 12.762], [4.904, 7.345, 18.473], [0.649, 3.451, 6.346], [0.347, 5.81, 5.635], [7.18, 9.624, 10.142], [4.195, 2.248, 6.535], [9.213, 5.822, 5.95], [9.158, 5.789, 7.577], [7.092, 3.058, 11.278], [9.852, 1.128, 6.102], [3.984, 8.069, 11.598], [3.302, 3.941, 12.402], [8.248, 0.815, 6.275], [3.086, 7.684, 8.289], [8.273, 8.459, 6.255], [10.147, 2.132, 8.378], [3.742, 6.493, 11.376], [4.357, 3.324, 9.607], [3.798, 1.894, 9.095], [0.413, 2.76, 12.722], [1.625, 8.836, 12.431], [8.153, 0.563, 18.142], [9.14, 0.986, 22.317], [5.217, 9.823, 23.018], [10.393, 9.31, 17.903], [3.943, 2.68, 24.215], [5.416, 6.143, 22.705], [0.786, 4.043, 16.888], [9.563, 7.93, 21.828], [3.859, 4.405, 20.169], [6.277, 1.119, 15.534], [8.084, 4.683, 16.414], [10.101, 10.036, 20.337], [2.836, 7.706, 23.962], [9.952, 5.939, 20.503], [1.048, 4.356, 22.522], [5.31, 2.61, 22.675], [7.77, 0.943, 23.853], [0.379, 6.352, 22.505], [10.436, 1.831, 18.334], [1.342, 0.695, 16.522], [4.314, 0.81, 19.89], [2.596, 4.359, 23.824], [3.397, 9.661, 24.41], [8.898, 3.88, 22.05], [7.368, 6.564, 21.731], [-0.022, 2.554, 22.782], [9.357, 1.536, 19.95], [6.016, 8.092, 23.507], [6.865, 5.931, 24.202], [3.803, 4.263, 22.179], [6.331, 4.329, 22.298], [4.815, 2.594, 20.559], [8.73, 9.464, 23.815], [1.142, 8.301, 23.052], [1.5, 5.502, 18.289], [2.226, 3.739, 19.133], [1.845, 2.386, 17.71], [8.144, 5.066, 20.481], [7.991, 7.565, 23.376], [2.627, 0.831, 18.91], [9.139, 2.613, 24.335], [5.558, 0.991, 18.36], [1.465, 2.689, 24.387], [1.567, 6.114, 24.266], [1.12, 0.697, 22.847], [7.996, 8.383, 19.47], [9.832, 8.078, 19.564], [3.322, 3.803, 10.746], [4.952, 6.06, 20.72], [10.228, 9.793, 22.254], [3.87, 7.733, 22.304], [8.963, 2.146, 15.896], [9.793, 4.17, 15.47], [6.154, 0.0, 24.593], [9.761, 0.535, 16.905], [4.517, 3.197, 13.05], [8.071, 3.085, 19.57], [9.586, 9.89, 15.233], [3.807, 7.684, 20.17], [4.514, 0.858, 16.389], [4.937, 9.47, 20.476], [7.902, 4.257, 23.7], [1.642, 8.584, 15.925], [6.434, 0.882, 22.288], [2.491, 6.039, 20.044], [4.059, 9.616, 17.295], [6.664, 2.696, 24.183], [9.295, 5.989, 23.712], [3.82, 0.884, 22.339], [4.021, 5.971, 24.224], [2.071, 9.492, 17.637], [2.696, 1.079, 23.986], [0.294, 2.367, 20.84], [5.803, 5.904, 16.504], [7.179, 2.554, 17.48], [1.607, 10.15, 14.28], [9.823, 3.642, 13.506], [10.143, 5.961, 14.926], [6.505, 9.131, 18.174], [3.561, 2.506, 16.773], [10.007, 7.786, 16.059], [3.049, 6.011, 17.208], [5.019, 1.073, 13.146], [8.345, 0.643, 13.82], [1.876, 3.388, 12.964], [7.793, 7.522, 16.79], [3.616, 0.368, 14.733], [10.356, 6.509, 12.17], [4.881, 4.581, 18.468], [0.261, 0.104, 10.895], [0.004, 6.75, 18.056]]}, "run_times": ["melt and quench of 2 cells with the learned potential PET-MAD, 64 runs (162 atoms): 2,958 to 5,435 s each on 4 vCPUs (AMD EPYC, Intel Xeon).", "r²SCAN relaxation in VASP, 127 runs (162 atoms): 1,085 to 6,194 s each on 16 vCPUs (AMD EPYC, Intel Xeon).", "HSE06 single point in VASP, 4 runs (162 atoms): 1,265 to 1,934 s each on 16 vCPUs (AMD EPYC, Intel Xeon)."]}